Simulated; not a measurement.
{"formula": "ScHfCoRh", "space_group": "F-43m", "property": "optical response and colour of a metal", "method": {"name": "r²SCAN", "program": "dft", "known_error": "In our tests on 21 metals, its reflectance near 633 nm missed the measured one by 4 percentage points in the median, but by 19 to 28 in copper, TiN and AuAl₂, and in an earlier test by 38 in VN."}, "notes": ["The spectrum is that of independent particles, without local fields or spin–orbit coupling. The free electrons' damping isn't calculated, but taken as 0.1 eV. The transitions between bands are smeared by 0.1 eV, and their lifetimes, which would smooth peaks and dips, are left out.", "A reflectance is a flat surface's at normal incidence, and the colour is that of its mirror reflection in daylight. They and ε are means over polarisations. The film is free-standing and has that mean ε, and the sunlight is AM1.5G. The sphere is far smaller than the wavelength, and a value for a range is a mean over photon energy. The dip is the lowest clear local minimum from 390 to 750 nm, and its place is only rough.", "These are the figures of the magnetic order that is given, and can change much with that order. The plasma energy and colour can be far off if the moments are false.", "The lowest plasmon is taken as the first energy at which ε₁ rises through zero with an ε₂ under 2, or under 5 if that zero is sharp. The strongest peak of energy loss can lie far higher. Over 8 eV ε₁ often grazes zero, so the plasmon can be many eV wide, and another zero could have counted. Its energy hasn't been tested against measurement.", "The remaining notes are on the crystal's structure and ground state.", "r²SCAN puts the magnetic metals Cr, Fe and Co too low in energy beside many of their compounds, so one that has been made can seem unstable, most of all where that element is among its competing phases.", "r²SCAN can give a metal moments that are too large, or that the real one lacks, and can choose the wrong order."], "structure": {"cell": {"a": 6.408}, "sites": [["Sc", "4a", 0, 0, 0], ["Hf", "4b", 0.5, 0.5, 0.5], ["Co", "4c", 0.25, 0.25, 0.25], ["Rh", "4d", 0.75, 0.75, 0.75]], "relaxed_in": "r²SCAN", "starting_structure": "a calculated one from the Alexandria database"}, "values": {"unscreened_plasma_energy_of_free_electrons_eV": 4.35, "lowest_plasmon_eV": 13.26, "interband_onset_eV": null, "reflectance_percent": {"450 nm": 43, "550 nm": 45, "633 nm": 50, "650 nm": 49}, "permittivity_at_633_nm": {"ε1": 4.8, "ε2": 20}, "dip_in_reflectance": {"wavelength_nm": 420, "reflectance_percent": 40}, "interband_ε2": {"0.5 eV": 53, "0.75 eV": 23, "1 eV": 19, "1.25 eV": 16, "1.5 eV": 14, "2 eV": 19, "3 eV": 12, "5 eV": 14}, "colour_CIELAB": {"L*": 74, "a*": 3, "b*": 4, "C*": 5}, "sunlight_absorbed_by_an_opaque_piece_percent": 49, "daylight_through_a_10_nm_film_percent": 28, "absorption_of_a_small_sphere_in_water_um2_per_um3": {"400 to 700 nm": 14, "700 to 1350 nm": 7.5}, "mean_interband_ε2_from_800_to_2500_nm": 21}, "ground_state": {"method": "r²SCAN", "program": "dft", "energy_above_hull_meV_per_atom": 65, "magnetic_order": "ferromagnetic"}, "notes_on_the_results": {"notes": ["The mean ε₁ first rises through zero at 1.33 eV, but with an ε₂ of 16 that is too damped to count as a plasmon. The lowest zero that is sharp, or has little loss, is the plasmon at 13.26 eV.", "Up to 8 eV, the mean ε₂ of the transitions between bands has local peaks of 20 at 2.0 eV and 16 at 4.5 eV. It is already over 1 at 0.3 eV, the lowest energy that is looked at, so no onset is given. A clear window, in which it stays under 1 just above the plasmon, is looked for only where the plasmon lies under 5 eV.", "The absorption of a small sphere of it in water has no strong, clear peak between 0.5 and 5 eV, but rises to 38 μm² per μm³ by 5 eV. The sphere's plasmon needs ε₁ near −3.5 and a small ε₂."]}, "run_times": {"this_property": ["r²SCAN single point with independent-particle optics (4 atoms, 3,456 k-points, 78 bands, k·p interpolation between the k-points, spin-polarised): 1.9 min on 4 vCPUs (AMD EPYC)."]}}